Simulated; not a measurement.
{"formula": "Ag2PdCl4", "space_group": "Cmce", "property": "phonon spectrum", "method": {"name": "harmonic phonons by finite displacements in r²SCAN", "program": "Our DFT code for the forces and phonopy 4.13 for the interpolation, with our own scripts for the force constants and sums", "known_error": "In our tests of r²SCAN, 11 of 136 crystals with a measured structure had an imaginary mode, and in 7 crystals whose lowest mode was at 20i to 73i cm⁻¹, VASP's lay within 9 cm⁻¹ of it."}, "notes": ["The force constants are from frozen waves at 6 distinct wavevectors, on a superlattice that is at least 12 Å across.", "The LO–TO splitting is from Born charges and ε∞ found by perturbation theory in our DFT code with r²SCAN.", "The optical frequencies at Γ are without the shift of the longitudinal modes.", "The zone's boundary is listed only where a wave doubles the cell.", "The dispersion's lines are in the reciprocal axes of the conventional cell, and run from Γ up to the wave that doubles the primitive cell. A point with * is interpolated, which is least sure for the lowest branches, and can make a real mode imaginary. At ζ = 0 the longitudinal modes have their shift for that direction.", "A negative frequency is an imaginary one.", "Wavevectors q are in the reciprocal axes of the conventional cell.", "The remaining notes are on the crystal's structure and ground state.", "r²SCAN puts Cu's and Ag's filled d levels too high, so such a compound's gap is typically 1 to 2 eV too narrow, and can close."], "caution": "Some of these results are doubtful; see the notes after them.", "values": {"has_imaginary_modes": true, "most_imaginary_frequency_cm-1": -17, "most_imaginary_at": "q = (1, 0, 0)", "highest_frequency_cm-1": 325, "optical_frequencies_at_gamma_cm-1": [19, 28, 42, 43, 45, 52, 52, 53, 55, 55, 59, 59, 74, 75, 82, 82, 101, 101, 105, 120, 122, 149, 149, 162, 168, 171, 185, 216, 226, 227, 238, 265, 266, 285, 293, 313, 314, 317, 319], "highest_longitudinal_frequency_at_gamma_cm-1": 325, "frequencies_at_zone_boundary_cm-1": {"q = (1, 0, 0)": [-17, -13, 26, 27, 28, 34, 36, 41, 51, 55, 57, 57, 59, 62, 70, 80, 81, 82, 95, 96, 104, 105, 114, 115, 133, 146, 156, 171, 183, 194, 212, 226, 227, 232, 266, 271, 283, 291, 314, 317, 318, 318], "q = (1/2, 1/2, 1/2)": [20, 20, 24, 24, 31, 31, 41, 41, 56, 56, 58, 58, 61, 61, 74, 74, 79, 79, 98, 98, 101, 101, 117, 117, 155, 155, 161, 161, 179, 179, 225, 225, 227, 227, 267, 267, 288, 288, 313, 313, 320, 320], "q = (1, 0, 1/2)": [21, 21, 26, 26, 29, 29, 45, 45, 51, 51, 61, 61, 63, 63, 71, 71, 75, 75, 96, 96, 106, 106, 115, 115, 139, 139, 170, 170, 183, 183, 220, 220, 229, 229, 268, 268, 287, 287, 316, 316, 319, 319], "q = (0, 0, 1/2)": [23, 23, 26, 26, 30, 30, 47, 47, 51, 51, 60, 60, 64, 64, 70, 70, 71, 71, 98, 98, 105, 105, 122, 122, 153, 153, 157, 157, 180, 180, 221, 221, 233, 233, 266, 266, 289, 289, 313, 313, 321, 321], "q = (1/2, 1/2, 0)": [24, 24, 26, 26, 31, 31, 43, 43, 55, 55, 57, 57, 61, 61, 67, 67, 81, 81, 96, 96, 107, 107, 118, 118, 147, 147, 164, 164, 178, 178, 225, 225, 227, 227, 268, 268, 288, 288, 314, 314, 321, 321]}, "dispersion_cm-1": {"(ζ, 0, 0)": {"ζ = 0": [0, 0, 0, 19, 28, 42, 43, 45, 52, 53, 53, 55, 55, 59, 59, 74, 75, 82, 96, 101, 101, 105, 120, 122, 149, 149, 162, 168, 171, 185, 216, 226, 227, 242, 265, 266, 285, 293, 314, 317, 319, 321], "ζ = 1/2*": [5, 10, 24, 26, 31, 36, 42, 42, 47, 54, 55, 55, 59, 67, 72, 73, 77, 82, 98, 98, 102, 106, 116, 116, 141, 146, 161, 167, 175, 186, 224, 226, 227, 229, 265, 270, 285, 292, 314, 317, 318, 319], "ζ = 1": [-17, -13, 26, 27, 28, 34, 36, 41, 51, 55, 57, 57, 59, 62, 70, 80, 81, 82, 95, 96, 104, 105, 114, 115, 133, 146, 156, 171, 183, 194, 212, 226, 227, 232, 266, 271, 283, 291, 314, 317, 318, 318]}, "(0, ζ, 0)": {"ζ = 0": [0, 0, 0, 19, 28, 42, 43, 45, 52, 52, 53, 55, 59, 59, 63, 75, 82, 82, 85, 101, 101, 105, 120, 122, 149, 149, 164, 168, 171, 191, 216, 226, 227, 238, 265, 266, 285, 293, 313, 314, 319, 323], "ζ = 1/2*": [-14, 23, 25, 31, 32, 35, 41, 41, 47, 55, 57, 59, 64, 64, 65, 67, 76, 86, 89, 101, 106, 106, 118, 120, 138, 157, 163, 167, 167, 192, 219, 223, 227, 235, 266, 269, 287, 289, 314, 316, 320, 320], "ζ = 11/12*": [-17, -12, 26, 28, 28, 34, 36, 41, 51, 55, 57, 58, 59, 62, 70, 79, 81, 83, 95, 97, 104, 105, 114, 115, 133, 147, 156, 171, 182, 194, 213, 226, 227, 232, 266, 271, 283, 291, 314, 317, 318, 318], "ζ = 1": [-17, -13, 26, 27, 28, 34, 36, 41, 51, 55, 57, 57, 59, 62, 70, 80, 81, 82, 95, 96, 104, 105, 114, 115, 133, 146, 156, 171, 183, 194, 212, 226, 227, 232, 266, 271, 283, 291, 314, 317, 318, 318]}, "(0, 0, ζ)": {"ζ = 0": [0, 0, 0, 19, 37, 42, 43, 45, 52, 53, 55, 55, 59, 59, 64, 74, 75, 82, 82, 101, 101, 105, 120, 124, 149, 152, 162, 168, 176, 185, 216, 226, 227, 238, 265, 266, 285, 293, 313, 314, 317, 325], "ζ = 1/4*": [12, 14, 21, 26, 35, 36, 39, 45, 51, 54, 56, 59, 64, 65, 67, 68, 74, 77, 86, 102, 104, 105, 121, 123, 148, 154, 161, 164, 177, 183, 218, 224, 229, 237, 265, 266, 286, 292, 313, 314, 318, 324], "ζ = 1/2": [23, 23, 26, 26, 30, 30, 47, 47, 51, 51, 60, 60, 64, 64, 70, 70, 71, 71, 98, 98, 105, 105, 122, 122, 153, 153, 157, 157, 180, 180, 221, 221, 233, 233, 266, 266, 289, 289, 313, 313, 321, 321]}}, "density_of_states": {"bin_width_cm-1": 20, "percent_of_modes": [4, 11, 14, 12, 5, 10, 1, 5, 7, 2, 1, 9, 0, 5, 5, 8, 2], "percent_imaginary": 0.4}, "mean_frequency_cm-1": null, "zero_point_energy_meV_per_atom": null, "vibrational_entropy_J_per_K_mol_atoms": null, "isochoric_heat_capacity_J_per_K_mol_atoms": null}, "structure": {"cell": {"a": 10.109, "b": 8.076, "c": 8.1}, "sites": [["Ag", "8e", 0.25, 0.2247, 0.25], ["Pd", "4a", 0, 0, 0], ["Cl", "8d", 0.2295, 0, 0], ["Cl", "8f", 0, 0.1957, 0.7907]], "relaxed_in": "r²SCAN", "starting_structure": "a measured one from the Crystallography Open Database"}, "ground_state": {"method": "r²SCAN", "program": "our DFT code", "energy_above_hull_meV_per_atom": 2, "magnetic_order": "none"}, "notes_on_the_results": {"notes": ["There are imaginary modes at 1 of the 6 wavevectors that were calculated. The lowest calculated mode is 17i cm⁻¹ at the zone-boundary point q = (1, 0, 0). It has 86% of its kinetic energy on Ag and 14% on Cl. Ag moves furthest. So the crystal would probably distort at 0 K, unless zero-point motion prevents it. Heat can make such a structure stable, which harmonic phonons can't show.", "The sums over the modes don't count as values, since they need every mode to be real. With every imaginary mode, which is 0.4% of all, taken as a real one of the same size, the sums over the zone give a mean frequency of 138 cm⁻¹, a zero-point energy of 25.6 meV per atom, and at 298 K an entropy of 43.7 and a heat capacity of 23.7 J/(K·mol of atoms). The lowest gap in the spectrum runs from 107 to 114 cm⁻¹."]}, "run_times": {"this_property": ["Our DFT code, r²SCAN single point, 17 runs (14 atoms, 64 k-points): 20 to 35 s each on 4 vCPUs (AMD EPYC), summing to 8.7 min.", "Our DFT code, r²SCAN single point, 44 runs (28 atoms, 32 k-points): 17 to 26 s each on 16 vCPUs (AMD EPYC), summing to 16 min.", "Our DFT code, r²SCAN DFPT permittivity and Born charges with their ground state (14 atoms, 72 k-points, further k-points of its own for the field's response): 17 s on 16 vCPUs (AMD EPYC).", "phonopy, phonon spectrum and thermal properties from given force constants (14 atoms): 2 s on 4 vCPUs (AMD EPYC).", "phonopy, phonon density of states from given force constants (14 atoms): 2 s on 4 vCPUs (AMD EPYC).", "phonopy, phonon dispersion from given force constants (14 atoms): 2 s on 4 vCPUs (AMD EPYC).", "Together these used 5.0 vCPU-hours."]}}